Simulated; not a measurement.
{"formula": "CaSe", "space_group": "Fm-3m", "property": "the band gap in LAK, TASK, mTASK or HLE17, semilocal stand-ins for a hybrid", "method": {"name": "a meta-GGA made for gaps, starting from the crystal as relaxed in r²SCAN+rVV10", "program": "VASP 6.6.1", "settings": {"functional": "mTASK"}, "run_in": "mTASK", "in_general": "Each meta-GGA is self-consistent on the ground state's structure and magnetic order, without spin–orbit coupling. In our tests against measured gaps, mean errors for s–p semiconductors and wide-gap insulators were: TASK +0.1 and −0.5 eV, mTASK +0.4 and +0.5, LAK −0.2 and −2.4, HLE17 −0.3 and −1.7, and r²SCAN −0.6 and −2.5. All were low for oxides with empty d shells, and TASK averaged −0.7 in oxides and fluorides. VASP gives the levels, and our own scripts find the band edges. Any check in GPAW calls Libxc through a wrapper of our own for LAK and HLE17, and makes some of its PAW files afresh."}, "structure": {"cell": {"a": 5.909}, "sites": [["Ca", "4a", 0, 0, 0], ["Se", "4b", 0.5, 0.5, 0.5]], "relaxed_in": "r²SCAN+rVV10", "starting_structure": "a measured one from the Crystallography Open Database"}, "values": {"band_gap_in_mTASK_in_eV": 3.85, "excess_of_the_least_direct_gap_over_the_band_gap_in_mTASK_in_eV": 0.96}, "notes_on_the_results": {"notes": ["Band gap in mTASK, by VASP, on the structure that r²SCAN+rVV10 gave: 3.85 eV, indirect, from Γ to X. The least direct gap is 4.81 eV, at X.", "Band gap in r²SCAN+rVV10 itself, by our DFT code in the ground state: 2.45 eV, indirect, from Γ to X."]}, "run_times": {"this_calculation": ["VASP, mTASK ground state and band-edge search (2 atoms, 6×6×6 k-mesh): 25 s on 16 vCPUs (Intel Xeon)."]}}